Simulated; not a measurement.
{"series": "Crystals of Ni and Si", "what_changes": "the composition, and with it the structure", "about": "These values are gathered from the members' own records, and the series may have further members that aren't given here. A pair of members is compared in the methods that have both. The methods disagree on it if two put it in opposite orders, each by more than any stated margin, and it's otherwise too close to tell if one is within that margin. Signs are counted likewise. A percentage is null where the mean size is within the margin. Agreement between methods doesn't show that they're right.", "quantities": [{"quantity": "the static energy of formation from the elements, in eV an atom", "methods_and_checks": ["Plane-wave PAW DFT, with no Hubbard U or spin–orbit coupling. rev-vdW-DF2 made the structures, and the other functionals are single points on those. Each energy had a search for lower electronic states, and is extrapolated to no smearing. optB88-vdW is close kin to rev-vdW-DF2, so their agreement shows little, and RPBE has no dispersion, which leaves layered and molecular crystals strained or unbound. Against 26 measured enthalpies of formation of silicides and aluminides, the mean absolute error was 0.032 eV an atom (5.9% of the mean size) in rev-vdW-DF2, 0.046 (8.6%) in r²SCAN+rVV10, 0.049 (9.1%) in optB88-vdW and 0.026 (4.8%) in RPBE. In rev-vdW-DF2, 226 differences between them of over 0.1 eV an atom (0.29 on average) were 15% off, and 100% had the right sign. So rev-vdW-DF2 met our pass mark (0.07 eV an atom and 15%, with differences under 50% off and 85% right in sign). Other solids weren't checked."], "members": [{"member": "Ni3Si in Pm-3m (221)", "rev-vdW-DF2": -0.445, "r²SCAN+rVV10": -0.445, "optB88-vdW": -0.386, "RPBE": -0.429}, {"member": "Ni31Si12 in P321 (150)", "rev-vdW-DF2": -0.474, "r²SCAN+rVV10": -0.472, "optB88-vdW": -0.419, "RPBE": -0.463}, {"member": "Ni2Si in Pnma (62)", "rev-vdW-DF2": -0.53, "r²SCAN+rVV10": -0.536, "optB88-vdW": -0.464, "RPBE": -0.517}, {"member": "Ni3Si2 in Cmcm (63)", "rev-vdW-DF2": -0.502, "r²SCAN+rVV10": -0.512, "optB88-vdW": -0.429, "RPBE": -0.49}, {"member": "NiSi in Pnma (62)", "rev-vdW-DF2": -0.488, "r²SCAN+rVV10": -0.485, "optB88-vdW": -0.42, "RPBE": -0.467}, {"member": "NiSi2 in Fm-3m (225)", "rev-vdW-DF2": -0.322, "r²SCAN+rVV10": -0.358, "optB88-vdW": -0.242, "RPBE": -0.318}], "agreement": {"margin": 0.01, "all methods": {"on_each_member's_sign": {"agree": 6, "disagree": 0}, "on_each_pair's_order": {"agree": 12, "disagree": 0, "too_close_to_tell": 3}}, "r²SCAN+rVV10 against rev-vdW-DF2": {"on_each_member's_sign": {"agree": 6, "disagree": 0}, "on_each_pair's_order": {"agree": 15, "disagree": 0}, "mean_difference": -0.00783, "mean_absolute_difference_as_percent_of_the_mean_size": 2.1, "mean_absolute_difference_in_changes_between_members_as_percent_of_their_mean_size": 19.3}, "optB88-vdW against rev-vdW-DF2": {"on_each_member's_sign": {"agree": 6, "disagree": 0}, "on_each_pair's_order": {"agree": 12, "disagree": 0, "too_close_to_tell": 3}, "mean_difference": 0.0668, "mean_absolute_difference_as_percent_of_the_mean_size": 14.5, "mean_absolute_difference_in_changes_between_members_as_percent_of_their_mean_size": 13.8}, "RPBE against rev-vdW-DF2": {"on_each_member's_sign": {"agree": 6, "disagree": 0}, "on_each_pair's_order": {"agree": 14, "disagree": 0, "too_close_to_tell": 1}, "mean_difference": 0.0128, "mean_absolute_difference_as_percent_of_the_mean_size": 2.8, "mean_absolute_difference_in_changes_between_members_as_percent_of_their_mean_size": 8.2}}}]}